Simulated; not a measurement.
{"formula": "Na6(PO4)2·H2O", "space_group": "C2/c", "property": "band gap", "method": {"name": "HSE06, without phonons or spin–orbit coupling, but for the values that name the coupling", "program": "dft"}, "values": {"band_gap_eV": 6.46, "gap_type": "direct", "valence_top_at": "Γ", "conduction_bottom_at": "Γ", "least_direct_gap_eV": 6.46, "band_gap_with_spin_orbit_eV": 6.46}, "structure": {"cell": {"a": 9.544, "b": 5.396, "c": 16.846, "beta": 102.96}, "sites": [["Na", "8f", -0.0011, 0.0948, 0.0983], ["Na", "8f", 0.1485, 0.3316, 0.7845], ["Na", "8f", 0.1837, 0.4731, 0.952], ["H", "8f", 0.0834, 0.1513, 0.2717], ["P", "8f", 0.1576, 0.3872, 0.6132], ["O", "4e", 0, 0.0425, 0.25], ["O", "8f", 0.0314, 0.4785, 0.6487], ["O", "8f", 0.1015, 0.2332, 0.5351], ["O", "8f", 0.2454, 0.3884, 0.0936], ["O", "8f", 0.2428, 0.2819, 0.3238]], "relaxed_in": "r²SCAN", "starting_structure": "a measured one from the Crystallography Open Database"}, "ground_state": {"method": "r²SCAN", "program": "dft", "energy_above_hull_meV_per_atom": 0, "band_gap_eV": 5.38, "magnetic_order": "none"}, "notes_on_the_results": {"notes": ["Spin–orbit coupling doesn't change the gap in r²SCAN on this structure, and so is taken not to change HSE06's."], "on_the_method": {"known_error": "In our tests on 19 crystals other than halides to which it gave over 6 eV, HSE06 missed the measured gap, mostly an edge of absorption, by 0.65 eV on average, and was usually too narrow."}}, "run_times": {"this_property": ["HSE06 single point with band energies (38 atoms, 15 k-points, bands at 2 k-points): 2.4 min on 16 vCPUs (Intel Xeon).", "r²SCAN+SOC single point with band energies (38 atoms, 24 k-points, with a search for the band edges): 13 min on 16 vCPUs (Intel Xeon).", "Together these used 4.1 vCPU-hours.", "Of these, the runs added for a study of the band edges with spin–orbit coupling used 3.4 vCPU-hours."]}}